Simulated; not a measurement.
{"property": "capture of carriers at a defect's level", "host": "β-Ga₂O₃", "formula": "Ga2O3", "space_group": "C2/m", "defect": "In on a site of Ga next to Mg on a site of Ga", "symbol": "In_Ga–Mg_Ga", "level": "(+1/0)", "lies_on": "site 2 of Ga's 2 kinds (6 O at a mean 2.00 Å in the crystal) and site 2 of Ga's 2 kinds (6 O at a mean 2.00 Å in the crystal)", "series": ["Capture at the levels of In_Ga–Mg_Ga in β-Ga₂O₃", "Capture at the (+1/0) level of In_Ga in β-Ga₂O₃, alone and with a neighbouring defect", "Capture at the (+1/0) level of Mg_Ga in β-Ga₂O₃, alone and with a neighbouring defect"], "method": "Every value is calculated by DFT, and not measured, in our plane-wave PAW DFT code. Each is under its method's name: the screened hybrid HSE06; DD-r²SCAN, which is r²SCAN with a share of 1/ε∞ = 0.265 of unscreened exact exchange; the middle-range hybrid HISS; or plain r²SCAN, whose gap is too narrow. The cell has 170 sites, on r²SCAN's lattice, with one mean-value k-point and smooth cutoffs centred on 510 eV (HSE06 and HISS) and 540 eV (DD-r²SCAN and r²SCAN). Each charge's start came from a search of many sites, shapes and spins in r²SCAN and HSE06, on an earlier build. HSE06 relaxed those starts. To find two states that a downhill path joins, one charge's structure is then given the other charge and relaxed. Each method relaxed both states at those spins, and followed each along the line through the minima, with closed shells kept unpolarised. Lower electronic states were searched for at both minima's structures, and not at the other points. The points take a looser SCF tolerance than the default, which moved a test's energy by under 0.2 meV. Where the carrier leaves its orbital on the defect, the difference of the two curves is extended as a straight line. Levels have Kumagai and Oba's correction (Phys. Rev. B 89, 195205), and count from that method's own band edges. The ions beyond the cell are added, as a second vibration that a point charge displaces, to the relaxation energies, Huang–Rhys factors, light, barriers and cross-sections. Cross-sections follow Alkauskas, Yan and Van de Walle (Phys. Rev. B 90, 075202), on each method's anharmonic curves. All take HSE06's electron–phonon coupling with the bands within 26 meV of the edge, uncorrected for the cell's charge, and a point charge's Sommerfeld factor at HSE06's harmonic mean mass. That analysis is by our own code. There is no spin–orbit coupling, dispersion term, vibrational entropy or narrowing of the gap by vibrations.", "lab_check": {"result": "This kind missed most of the marks that were set before it was compared with measurements. Only its levels passed. The figures are HSE06's, mostly for Si, Ge and GaN, and no gate oxide or silicon nitride was checked.", "levels": "Passed in HSE06 and DD-r²SCAN, and missed in the other two. 55 of 57 were found, and missed by 0.13 eV on average (10% of the gap), and by up to 0.67. DD-r²SCAN's missed by 0.13, HISS's by 0.18 and r²SCAN's by 0.28. Differences within a host missed by 0.14 eV, which is 90% of their mean size, though those over 0.2 eV had the right sign in 93% of pairs. The only three in oxides (Ga₂O₃ and ZnO) were all about 0.4 eV too shallow (34 to 71% of their depth). HSE06's gaps of GaN and AlN are 8% too narrow, and the other hybrids' 5 to 16% too wide. Oxides' gaps may be further off.", "relaxation_energies": "Missed. 20 were too large by 0.17 eV on average (53% of the measured mean), as an offset and not a factor, and the other hybrids' were larger still. In GaN about 0.07 eV of that comes from how the measured ones are defined. Changes within a host were good to 28%, and those over 0.1 eV had the right sign in 96% of pairs. Ten phonon energies were 37% too low, largely as they leave out the ions beyond the cell.", "light": "Missed. All 16 energies were too low, by 0.45 eV on average (17%; DD-r²SCAN's missed by 12% and HISS's by 11%) and by up to 1.3 in ZnO, though changes over 0.2 eV within a host all had the right sign. Ten widths in GaN were within 11% on average, but their order was unreliable.", "cross_sections": "Missed badly. 30 of 44 got a value. The 16 that release under three times their relaxation energy were off by a median factor of 10, and by up to 10⁵. The other 14 were off by a median factor of about 6,000, and by up to 10¹⁰ or more, nearly all too low, as were all 7 at attractive centres.", "barriers": "Missed. The cross-sections' own had a value for only 11, which missed by 0.02 eV on average, or as much as their size. Of the 16 classical barriers on the curves, 8 were under 0.1 eV, and the rest were 0.12 to 2.3 eV. So a high barrier or a small cross-section here doesn't show that the real capture is slow."}, "known_error": "A random sample, of 69 levels of 25 defects, was repeated in HSE06 in a cell about twice as large, at one k-point. In gaps over 2 eV the levels moved by 0.3% of the gap on average, the relaxation energies by 1.5% of their mean and the barriers by 5% of theirs. In narrower gaps those were 1.3%, 7% and 27%, the last mostly in a few cases. Cross-sections typically moved under twofold, but at worst by over 10⁵ (in Ge). By the later, fuller set of those repeats, about one in nine distances between the minima, and one in seven Huang–Rhys factors, moved by 10% or more. Searching 26 crossings in all coordinates changed their barriers by about 20% of their mean, and lowered 5 by over 0.1 eV. In a small cell, VASP's HSE06 repeated 172 sums of the two relaxation energies to 0.3% of their mean in the wider gaps, and to 0.5% in the narrower. In one more it ended in another electronic state, and was 55% higher. A barrier that rests on an extended curve is rough. Searching 61 defects again, with three times the random moves, found a lower state at 7 of their 183 stable charges (4%).", "definitions": "Q is the mass-weighted distance along the straight line from the higher charge's minimum (x = 0) to the lower's (x = 1). A charge's relaxation energy is its energy at the other's structure above its own minimum. Its phonon energy is from the cell's curvature along Q about that minimum, and its Huang–Rhys factor counts the phonons in its relaxation. A barrier on the curves is the least classical energy at which the two states meet, with the carrier at its band's edge. Tunnelling or a crossing off the line can make a real activation energy far lower, and a repulsive centre's field adds to it. Marcus's is (released − λ)²/4λ, for the mean relaxation energy λ, where the two are within twofold. A capture is inverted if it releases more than the final charge's relaxation energy. Light's energies are vertical ones, between the level and that band's edge. They're given where they lie in the gap and both charges keep the carrier on the defect, and don't show that it glows. A width is at half height, for a Gaussian. It takes one vibration along the line for all those in the cell, and so is narrower than they would give wherever soft and stiff ones both take part. A cross-section is for direct capture by many phonons alone, into one final structure, and is the coefficient over √(3kT/m), with the density-of-states mass. It leaves out capture through excited or hydrogen-like states, other vibrations, Auger capture and light, so a real one can be far larger. The carrier is taken to be in its band, though many oxides trap holes by themselves. A host's atom between the sites, with an empty site beside it, has sometimes just swung aside by about 1 Å, with its bonds whole. A small v is a vacancy.", "notes_with_values_in_HSE06_unless_they_name_another_method": ["In this host HSE06 traps a hole with no defect, about 0.24 eV from its band's edge. So a defect binds one only by as much as its level is deeper than that.", "Some of these results are doubtful; see the notes after them."], "band_gap_eV": {"HSE06": 4.21, "DD-r²SCAN": 5.54, "HISS": 5.39, "r²SCAN": 3.02}, "level_above_valence_band_eV": {"HSE06": 0.52, "DD-r²SCAN": 1.32, "HISS": 1.15}, "distance_between_the_minima_u½Å": {"HSE06": 2.63, "DD-r²SCAN": 2.76, "HISS": 2.83}, "longest_move_of_an_atom_Å": {"HSE06": 0.2, "DD-r²SCAN": 0.21, "HISS": 0.21}, "part_of_each_relaxation_energy_from_ions_beyond_the_cell_eV": 0.3, "states": [{"charge": 1, "net_spin_μB": 2, "structure_in_HSE06": "One In lies on a 6-fold site of Ga, with 6 O at 2.07 to 2.20 Å. One Mg lies on a 6-fold site of Ga, with 6 O at 1.95 to 2.15 Å. Those two atoms are 3.08 Å apart.", "relaxation_is_a_rough_one_from_an_extended_curve_in": "HSE06", "relaxation_energy_eV": {"HSE06": 0.96, "DD-r²SCAN": 1.25, "HISS": 1.37}, "phonon_energy_meV": {"HSE06": 31, "DD-r²SCAN": 33, "HISS": 33}, "Huang_Rhys_factor": {"HSE06": 25.0, "DD-r²SCAN": 33.0, "HISS": 36.0}}, {"charge": 0, "net_spin_μB": 1, "structure_in_HSE06": "One In lies on a 6-fold site of Ga, with 6 O at 2.08 to 2.21 Å. One Mg lies on a 6-fold site of Ga, with 6 O at 1.98 to 2.16 Å. Those two atoms are 3.15 Å apart.", "relaxation_energy_eV": {"HSE06": 1.26, "DD-r²SCAN": 1.47, "HISS": 1.54}, "phonon_energy_meV": {"HSE06": 38, "DD-r²SCAN": 39, "HISS": 39}, "Huang_Rhys_factor": {"HSE06": 29.0, "DD-r²SCAN": 34.0, "HISS": 36.0}}], "electron_capture": {"reaction": "In_Ga–Mg_Ga(+1) + e⁻ → In_Ga–Mg_Ga(0)", "centre": "attractive", "energy_released_eV": {"HSE06": 3.69, "DD-r²SCAN": 4.23, "HISS": 4.24}, "barrier_rests_on_an_extended_curve_in": "HSE06, DD-r²SCAN and HISS", "Marcus's_barrier_eV": {"HSE06": 1.5, "DD-r²SCAN": 1.5, "HISS": 1.34}, "emitted_light_eV": {"HSE06": 2.43, "DD-r²SCAN": 2.75, "HISS": 2.71}, "its_width_at_0_K_eV": {"DD-r²SCAN": 0.6, "HISS": 0.61}, "absorbed_light_that_frees_the_carrier_eV": {"DD-r²SCAN": 5.48}, "doubts_on_the_cross_section": "The coupling along the line is very weak, as it is where symmetry forbids it, so other vibrations, or a band just past the edge, may carry the capture. The coupling was taken at a minimum beyond the stretch over which the curves follow one orbital, so it may be another orbital's. An attractive centre often captures much faster through its hydrogen-like states.", "direct_multiphonon_cross_section_at_300_K_cm²": {"HSE06": "under 1e-24", "DD-r²SCAN": "under 1e-24", "HISS": "under 1e-24"}, "in_HSE06": {"coupling_eV_per_u½Å": 0.0009, "coupling_taken_at": "In_Ga–Mg_Ga(+1)", "Sommerfeld_factor_at_300_K": 7.7}}, "hole_capture": {"reaction": "In_Ga–Mg_Ga(0) + h⁺ → In_Ga–Mg_Ga(+1)", "centre": "neutral", "energy_released_eV": {"HSE06": 0.52, "DD-r²SCAN": 1.32, "HISS": 1.15}, "barrier_rests_on_an_extended_curve_in": "HSE06 and DD-r²SCAN", "barrier_on_the_curves_eV": {"HSE06": 0.07, "DD-r²SCAN": 0.0, "HISS": 0.01}, "Marcus's_barrier_eV": {"HSE06": 0.08, "DD-r²SCAN": 0.0, "HISS": 0.02}, "emitted_light_eV": {"DD-r²SCAN": 0.06}, "absorbed_light_that_frees_the_carrier_eV": {"HSE06": 1.78, "DD-r²SCAN": 2.79, "HISS": 2.68}, "doubts_on_the_cross_section": "The coupling was taken at a minimum beyond the stretch over which the curves follow one orbital, so it may be another orbital's. A value over 1.1e-14 cm² passes what s-wave scattering allows at 300 K, so it only shows that the capture is very fast.", "direct_multiphonon_cross_section_at_300_K_cm²": {"HSE06": 3.8e-15, "DD-r²SCAN": 3.6e-14, "HISS": 2.5e-14}, "its_range_among_the_hybrids_in_decades": 1.0, "in_HSE06": {"coupling_eV_per_u½Å": 0.034, "coupling_taken_at": "In_Ga–Mg_Ga(+1)", "Sommerfeld_factor_at_300_K": 1.0, "coefficient_at_300_K_cm³_per_s": 2.3e-08, "cross_section_cm²": {"150 K": 3.3e-15, "450 K": 4.4e-15}, "its_activation_energy_near_300_K_eV": 0.01}}, "agreement_between_methods": {"the_level_lies": {"in the gap's lower half": "HSE06, DD-r²SCAN and HISS"}, "the_lower_barrier_on_the_curves_is": {"the hole's": "HSE06, DD-r²SCAN and HISS"}, "the_electron's_capture_is": {"inverted": "HSE06, DD-r²SCAN and HISS"}, "the_hole's_capture_is": {"not inverted": "HSE06 and HISS", "inverted": "DD-r²SCAN"}, "range_of_λ_among_the_hybrids_as_percent_of_its_mean": 26}, "atoms_in_HSE06": {"orbital_that_takes_the_carrier": "By Löwdin's projections at x = 0.5 and one k-point, which can make like atoms differ, it has 69% on O8 (mostly p), and 3% on the half of the atoms that is furthest from the defect.", "bonds_and_near_distances_that_change_most_Å_from_+1_to_0": ["Ga1–O8 2.096 → 1.896", "Ga1–O13 1.973 → 2.105", "O8–Mg1 2.124 → 2.003", "Ga2–O8 1.911 → 1.794", "O3–Mg1 2.058 → 2.150", "O12–Ga3 2.126 → 2.056"], "columns": "atom | place at x = 0, in Å from the defect's middle | move to x = 1, in Å | moments at x = 0 and 1, in μB | Bader charges likewise", "nearest_atoms": ["In1 | -0.90 -0.77 -0.98 | 0.01 0.00 -0.01 | 0.00 0.00 | 2.01 2.01", "Mg1 | 0.90 0.77 0.98 | -0.03 0.07 0.09 | 0.01 0.01 | 1.75 1.75", "O1 | 2.77 0.74 1.54 | 0.01 -0.02 -0.02 | 0.05 0.03 | -1.37 -1.38", "O2 | -1.06 0.85 0.49 | -0.02 -0.02 -0.04 | 0.02 0.01 | -1.39 -1.39", "O3 | 1.11 -0.88 -0.24 | 0.00 0.01 0.02 | 0.01 0.01 | -1.39 -1.38", "O4 | 1.01 2.37 -0.30 | -0.01 -0.01 -0.02 | 0.00 0.00 | -1.39 -1.40", "O5 | -2.94 -0.77 -1.34 | 0.00 -0.01 -0.01 | 0.00 0.00 | -1.33 -1.34", "O6 | -0.48 0.89 -2.19 | 0.00 0.00 -0.01 | 0.00 0.00 | -1.33 -1.33", "O7 | -0.51 -2.44 -2.18 | -0.01 0.00 -0.01 | 0.00 0.00 | -1.33 -1.33", "O8 | 0.57 2.34 2.37 | -0.10 0.02 -0.06 | 0.82 0.00 | -0.82 -1.40", "O9 | 0.55 -0.83 2.38 | -0.01 0.00 0.01 | 0.83 0.82 | -0.81 -0.81", "O10 | -1.02 -2.38 0.51 | 0.00 -0.01 0.00 | 0.01 0.01 | -1.34 -1.34", "Ga1 | 0.87 3.89 0.99 | -0.03 -0.10 0.14 | 0.01 0.00 | 2.05 2.05", "O11 | 2.73 3.76 1.49 | 0.03 0.03 -0.03 | 0.03 0.00 | -1.32 -1.34", "Ga2 | 1.00 2.28 4.23 | -0.05 0.01 -0.19 | 0.01 0.00 | 1.98 1.97", "O12 | -1.04 3.81 0.46 | -0.02 0.03 -0.03 | 0.01 0.00 | -1.34 -1.35", "O13 | 1.01 5.35 -0.32 | 0.00 -0.01 0.04 | 0.00 0.00 | -1.35 -1.35", "O14 | -1.88 3.76 3.50 | -0.05 0.03 0.02 | 0.02 0.00 | -1.33 -1.34", "Ga3 | -0.90 5.35 -1.00 | 0.01 -0.02 0.03 | 0.00 0.00 | 2.05 2.05"]}, "curves_in_HSE06": {"columns": "x | Q in u½Å | the cell's energy in eV above its own minimum, of In_Ga–Mg_Ga(+1) | of In_Ga–Mg_Ga(0). Brackets mark a point that the curve leaves out, as one charge's electrons are changing their state there or before it, and a dash one that wasn't obtained.", "points": ["-1.81 | -4.77 | 2.602 | –", "-1.33 | -3.49 | 1.398 | –", "-0.87 | -2.28 | 0.598 | –", "-0.42 | -1.12 | 0.145 | (1.295)", "0.00 | 0.00 | 0.000 | (0.964)", "0.25 | 0.66 | 0.049 | 0.602", "0.50 | 1.32 | 0.189 | 0.276", "0.75 | 1.98 | 0.387 | 0.071", "1.00 | 2.63 | (0.560) | 0.000", "1.35 | 3.56 | (0.777) | 0.154", "1.69 | 4.45 | – | 0.618", "2.02 | 5.33 | – | 1.419", "2.36 | 6.21 | – | 2.622"]}, "host_crystal": {"primitive_cell_Å": ["0.0000 3.0398 0.0000", "-1.3888 0.0000 5.6410", "6.1283 -1.5199 0.0022"], "supercell_matrix": [[-2, -2, -1], [-4, 1, 0], [1, -1, -2]], "nearest_image_Å": 12.6, "means_over_directions_in_r²SCAN": {"optical_permittivity": 3.78, "static_permittivity": 11.0, "mean_longitudinal_optical_phonon_meV": 80}, "masses_of_one_band_and_valley_in_HSE06": {"electron": {"density_of_states": 0.27, "harmonic_mean": 0.27}, "hole": {"density_of_states": 3.7, "harmonic_mean": 3.6}}}, "notes_on_the_results": {"notes_with_values_in_HSE06_unless_they_name_another_method": ["In HSE06 and DD-r²SCAN the carrier changes its orbital on the defect between the minima. The curves keep to one orbital, so barriers beyond that change are less sure.", "In r²SCAN a carrier spread over the cell on relaxing, so there are no values."]}, "run_times": ["HSE06 relaxation and search for lower electronic states in our DFT code, 3 runs (170 atoms): 30 to 37 s each on one H100.", "HSE06 in our DFT code: both charges' relaxations, the points of both curves, and the searches for lower electronic states (170 atoms): 256 s on one H100.", "HSE06 relaxation of the perfect supercell, and band edges in the primitive cell, in our DFT code (170 atoms): 19 s on one H200.", "HSE06 electron–phonon couplings with the band edges in our DFT code (170 atoms): 213 s on one H100.", "DD-r²SCAN in our DFT code: both charges' relaxations, the points of both curves, and the searches for lower electronic states (170 atoms): 391 s on one H100.", "DD-r²SCAN relaxation of the perfect supercell, and band edges in the primitive cell, in our DFT code (170 atoms): 17 s on one H200.", "HISS in our DFT code: both charges' relaxations, the points of both curves, and the searches for lower electronic states (170 atoms): 348 s on one H100.", "HISS relaxation of the perfect supercell, and band edges in the primitive cell, in our DFT code (170 atoms): 51 s on one H200.", "r²SCAN in our DFT code: both charges' relaxations, the points of both curves, and the searches for lower electronic states (170 atoms): 1,498 s on 32 vCPUs (AMD EPYC 9755).", "r²SCAN relaxation of the perfect supercell, and band edges in the primitive cell, in our DFT code (170 atoms): 20 s on 32 vCPUs (AMD EPYC)."]}